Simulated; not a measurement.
{"formula": "Rb2TbGaSi4O12", "space_group": "C2/c", "property": "band gap", "method": {"name": "HSE06, without phonons or spin–orbit coupling", "program": "our DFT code", "known_error": "In our tests on crystals other than halides to which it gave 4 to 6 eV, HSE06 missed 14 measured band gaps by 0.4 eV on average, nearly always too narrow, and 28 edges of absorption by as much, either way."}, "notes": ["Real 4f levels can lie within the gap, and absorb light below it.", "The remaining notes are on the crystal's structure and ground state.", "Tb is calculated as trivalent, with its 4f electrons held in the core, so their moment and levels are left out. Its PAW file is pslibrary's, regenerated with an added f projector that was set by agreement with VASP."], "values": {"band_gap_eV": 5.93, "gap_type": "direct", "valence_top_at": "Γ", "conduction_bottom_at": "Γ", "least_direct_gap_eV": 5.93}, "structure": {"cell": {"a": 26.925, "b": 7.282, "c": 14.902, "beta": 123.23}, "sites": [["Rb", "8f", 0.0351, 0.2348, 0.4538], ["Rb", "8f", 0.1913, 0.0056, 0.9659], ["Tb", "8f", 0.231, 0.2184, 0.7505], ["Ga", "8f", 0.0698, 0.2006, 0.7255], ["Si", "8f", 0.0622, 0.2722, 0.9216], ["Si", "8f", 0.1198, 0.1411, 0.1605], ["Si", "8f", 0.163, 0.4755, 0.2967], ["Si", "8f", 0.168, 0.4704, 0.5091], ["O", "8f", 0.0055, 0.3281, 0.6207], ["O", "8f", 0.0669, 0.138, 0.8405], ["O", "8f", 0.0728, 0.0089, 0.1637], ["O", "8f", 0.0927, 0.1564, 0.0324], ["O", "8f", 0.0976, 0.5368, 0.4406], ["O", "8f", 0.1129, 0.3434, 0.2018], ["O", "8f", 0.1417, 0.3107, 0.7727], ["O", "8f", 0.1727, 0.2929, 0.5765], ["O", "8f", 0.1776, 0.4036, 0.4124], ["O", "8f", 0.1879, 0.0766, 0.2267], ["O", "8f", 0.2122, 0.3634, 0.075], ["O", "8f", 0.2228, 0.4795, 0.2973]], "relaxed_in": "r²SCAN", "starting_structure": "a measured one from the Crystallography Open Database"}, "ground_state": {"method": "r²SCAN", "program": "our DFT code", "energy_above_hull_meV_per_atom": 0, "band_gap_eV": 4.86, "magnetic_order_without_4f_moments": "none"}, "notes_on_the_results": {"notes": ["The remaining notes are on the crystal's structure and ground state.", "Tb's filled 4f level can really lie above the anions' bands, and narrow the gap greatly. Tb₂O₃'s measured optical gap is 3.8 eV (quoted by Gillen et al., arXiv:1208.0503), while in our test HSE06 gave 5.1 with Tb's 4f shell frozen."]}, "run_times": {"this_property": ["Our DFT code, HSE06 single point with band energies (80 atoms, 9 k-points, bands at 1 k-point): 9.1 min on 32 vCPUs (AMD EPYC)."]}}